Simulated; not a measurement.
{"formula": "Rb3NaCu2Cl8", "space_group": "C2/m", "property": "refractive index and optical absorption", "method": {"name": "r²SCAN+rVV10 by independent particles, moved to HSE06's gap, without excitons, local fields, phonons or spin–orbit coupling", "program": "dft", "known_error": "We have no test on magnets, and in our tests on 54 other crystals with direct gaps over 1.2 eV, it missed the refractive index measured below the gap by 3% on average."}, "notes": ["The onsets share the error of HSE06's gap. In our tests on 44 magnetic insulators of 3d metals, HSE06 missed the measured gap, mostly an edge of absorption, by 0.7 eV on average, and was usually too wide.", "The remaining notes are on the crystal's structure and ground state.", "Without a U, the gap in r²SCAN+rVV10 of a compound with moments on an open d shell can be several times too narrow.", "r²SCAN+rVV10 can choose the wrong magnetic order, or give one to a crystal that really has none."], "caution": "Some of these results are doubtful; see the notes after them.", "structure": {"cell": {"a": 12.068, "b": 7.181, "c": 9.054, "beta": 94.72}, "sites": [["Rb", "2a", 0, 0, 0], ["Rb", "4i", 0.3464, 0, 0.6245], ["Na", "2c", 0, 0, 0.5], ["Cu", "4i", 0.3194, 0, 0.2016], ["Cl", "4i", 0.1684, 0, 0.324], ["Cl", "4i", 0.351, 0, 0.9701], ["Cl", "8j", 0.0946, 0.2415, 0.6988]], "relaxed_in": "r²SCAN+rVV10", "starting_structure": "a calculated one from the Alexandria database"}, "values": {"refractive_index_at_long_wavelengths": 1.7, "electronic_permittivity": 2.88, "refractive_index_at_589_nm": 1.84, "refractive_index_at_589_nm_by_polarisation": {"at 47° from a": 1.71, "at 42° from c": 1.81, "along b": 1.97}, "birefringence_at_long_wavelengths": 0.081, "birefringence_at_589_nm": 0.263, "abbe_number": null, "onset_of_direct_absorption_at_1_per_μm_eV": 2.34, "onset_above_band_gap_eV": 0.01, "onset_of_direct_absorption_at_10_per_μm_eV": 2.39, "direct_absorption_at_589_nm_per_μm": 0, "efficiency_of_an_ideal_solar_cell_0.5_μm_thick_by_direct_absorption_percent": 14.0}, "ground_state": {"method": "r²SCAN+rVV10", "program": "dft", "energy_above_hull_meV_per_atom": 74, "magnetic_order": "antiferromagnetic"}, "notes_on_the_results": {"notes": ["Every transition is moved up by 1.91 eV, which makes the least direct gap 2.34 eV, as in HSE06. That is also its band gap, to within 0.02 eV.", "The transition across r²SCAN+rVV10's least direct gap is forbidden or nearly so: its Kane energy 2|p|²/m is under 0.01 eV. No transition at that point up to 3.0 eV higher has a mean Kane energy of 1 eV. But absorption is strong just above that gap, so the transition across the least direct gap doesn't describe the edge.", "Some polarisation reaches 1 per μm at 2.34 eV, and at 2.87 eV all of them do, a spread of 0.53 eV. The first polarisation lies along b and the last at 18° from c, 90° apart. In between, the strongest absorption falls back to 0.91 per μm, at 2.66 eV.", "Up to 9 eV, the mean ε₂, smoothed by 0.1 eV, has 6 peaks, of which the lowest in energy and the most prominent are 1.3 at 2.4 eV, 1.4 at 3.3 eV, 0.80 at 5.1 eV and 0.56 at 6.8 eV.", "The mean index doesn't rise from 656 nm to 486, where it is 1.78 and 1.49, so it has no Abbe number.", "Sunlight (AM1.5G) offers 8.5 mA/cm² above the band gap of 2.33 eV, of which a film 500 nm thick on a mirror, with no reflection at its front, absorbs 7.5. With only the radiative loss of a perfect absorber with that gap, a film's efficiency would be 14.0%. That is as uncertain as the absorption near the edge.", "The shift exceeds the gap that it corrects, so the strength of the absorption near the edge is uncertain. Where that absorption is strong, the index is uncertain too, even at long wavelengths. In a magnet one shift for all transitions is crude, and those within an ion's own shell, which colour many such crystals, are missing.", "The remaining notes are on the crystal's structure and ground state.", "The crystal's relaxation began in space group P-3m1 with 14 atoms in the primitive cell, and didn't keep that symmetry.", "Against the structure on which the magnetic orders were first compared, the lowest one's relaxation strains the crystal by up to 5.0% and shifts atoms by up to 0.23 Å."]}, "run_times": {"this_property": ["HSE06 single point with band energies (28 atoms, 12 k-points, bands at 6 k-points, spin-polarised): 1.8 min on 32 vCPUs (Intel Xeon).", "r²SCAN+rVV10 single point with independent-particle optics (28 atoms, 72 k-points, 269 bands, k·p interpolation between the k-points, spin-polarised): 92 s on 16 vCPUs (AMD EPYC).", "r²SCAN+rVV10 single point with independent-particle optics (28 atoms, 72 k-points, 1 k-point for the optics, 36 empty bands, spin-polarised): 2.0 min on 16 vCPUs (Intel Xeon).", "Together these used 1.9 vCPU-hours."]}}